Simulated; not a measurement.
{"material": "amorphous SiO₂/largely crystalline HfO₂ with an oxide layer of 75% Ti and 25% Nb", "family": "dipole layers between amorphous silica and largely crystalline hafnia", "design": {"dopant": "Ti", "codopant": "Nb", "share": 25}, "added_cations_1e14_per_cm2": {"Nb": 1.81, "Ti": 5.44}, "method": "Learned potentials made this structure. NEP89 quenched the two films, and PET-MAD relaxed them, and then, with every mass set to 25 u, melted the middle of the stack at 5000 K, held it at 3200 K for 4.5 ps, cooled it to 1400 K in 9 ps and then to 100 K, and relaxed it. r²SCAN at 500 eV (PAW, Γ point, dipole correction) then relaxed it for up to 12 steps, towards 0.12 eV/Å. Atoms tagged 0 stayed where the potentials put them, and those tagged 2 moved as one body. The undoped stacks' and crystalline oxides' values were calculated beforehand in the DFT code, with the same PAW files. A threshold shift is the vacuum step of a blank, which is the same stack with a layer of HfO₂, less this stack's.", "check_against_measurements": "This method missed its check: for six elements, differences between mean shifts were 0.32 V off, where 0.25 was allowed and predicting no change gives 0.44. That supports a large change's direction, and not its size. The other quantities are unchecked. No measured shift was compared for Nb. Measured with Ti alone, in other stacks: about +0.25 V for 1 nm of its oxide (Maeng et al., Applied Physics Letters 96, 082905, 2010).", "limits": "There is no silicon channel, gate metal or fixed charge, and the layer was put at the interface by hand. The potentials have no explicit long-range electrostatics. PET-MAD's energies favour large dipoles more than r²SCAN's do, so it probably exaggerates differences between layers. The slab's free faces can set its gap. The melt's height is fixed by an assumed volume for each oxide, which the added thickness mostly repeats.", "note": "This is one small glass. Its step scatters from glass to glass by 0.6 to 1.2 V, depending on the layer, so only the mean of many is a prediction. A state's shares are as the DFT code divides it among the atoms, and another division would give other shares.", "zero_of_the_shifts": "The blank only adds HfO₂ to HfO₂, which should shift nothing, yet its vacuum step lies 0.26 ± 0.05 V from that of the stack with no layer, for an unknown cause. So the zero of these shifts is unsure by about that much, and those from the blank were mostly more negative than the measured ones. This layer's mean shift is negative from the blank and positive from the stack with no layer, so the calculation doesn't show which way it moves a threshold.", "threshold_shift_of_all_cells_V": {"mean": -0.107, "standard_error": 0.066, "cells": 125, "mean_from_the_stack_with_no_layer": 0.155}, "r2SCAN": {"vacuum_step_hafnia_less_silica_eV": -2.313, "slab_gap_eV": 2.515, "highest_filled_state_shares": {"O": 0.95, "Si": 0.03, "Hf": 0.0, "Ti": 0.01, "Nb": 0.01}, "lowest_empty_state_shares": {"O": 0.23, "Si": 0.0, "Hf": 0.03, "Ti": 0.44, "Nb": 0.3}, "threshold_shift_V": 0.851, "largest_force_left_eV_per_angstrom": 0.081, "dopants": {"Nb": {"effective_coordination_number": 4.96, "oxygen_bond_angstrom": 1.949, "share_of_its_oxygens_on_Si": 0.18, "share_of_its_oxygens_on_Hf": 0.55}, "Ti": {"effective_coordination_number": 4.17, "oxygen_bond_angstrom": 1.844, "share_of_its_oxygens_on_Si": 0.33, "share_of_its_oxygens_on_Hf": 0.46}}, "Si_O_Si_bridges": 42, "oxygens_on_one_Si": 12, "O_O_bonds": 0}, "structure_from_the_learned_potentials": {"cell_angstrom": [10.5, 10.5, 29.0], "elements": "O Si O O O O O O O O O O O Si Si Si O O Si Si O O O O Si Si O Si Si O Si O Si O O O O Si O Si Si O O O Si O O O O O Si O O O O O O O Si O Si O Si O O Si Si Si Si O O O Hf O O Hf Hf O O O O O O O O O O O O Hf O O O Hf O Hf O O O O O O Hf O Hf O O Hf Hf Hf O O Hf O O O Hf Hf O O O O Hf O Hf Hf O Hf O Hf O Hf O O Hf Hf O O O Hf O O O Hf O O O O O Ti Ti O O O O O Ti O O O O Ti Nb Nb Ti O O O Ti", "tags": "0110011100010000110011011111000110010011100000101001011000011110001100111112112222211121222111121121222111221121222211221121212211222112221112121111111111111111111111111", "positions_angstrom": [[9.02, 7.674, 6.005], [1.312, 8.617, 11.004], [4.887, 7.0, 12.554], [6.569, 7.898, 8.614], [5.704, 0.952, 7.656], [2.581, 8.428, 12.019], [0.078, 8.82, 20.155], [2.618, 1.85, 9.442], [7.184, 9.766, 6.067], [5.627, 4.313, 5.439], [6.888, 3.154, 7.323], [2.843, 3.317, 11.576], [9.786, 10.264, 5.964], [10.114, 6.482, 6.343], [3.222, 9.884, 6.285], [6.782, 3.162, 5.695], [6.169, 2.471, 14.198], [7.453, 6.705, 12.274], [4.653, 4.762, 6.704], [9.652, 3.538, 5.979], [5.728, 6.038, 10.314], [0.857, 7.194, 10.355], [3.261, 10.345, 7.837], [5.923, 2.371, 9.718], [9.523, 3.091, 11.038], [1.982, 6.175, 9.69], [1.773, 9.796, 10.006], [3.288, 6.967, 12.302], [9.175, 4.836, 8.601], [6.327, 1.685, 5.204], [5.993, 0.391, 6.132], [7.004, 10.39, 9.756], [3.495, 0.459, 14.737], [0.166, 2.249, 5.838], [3.303, 5.57, 6.28], [3.116, 6.207, 10.85], [5.41, 5.811, 7.67], [2.508, 6.942, 6.697], [0.12, 9.119, 12.005], [5.627, 3.925, 13.855], [7.656, 8.983, 9.286], [2.224, 7.022, 8.289], [3.272, 8.268, 6.204], [9.987, 6.098, 7.935], [8.67, 9.215, 6.495], [1.891, 0.118, 5.663], [8.405, 2.052, 10.513], [4.352, 3.371, 7.541], [8.233, 5.895, 16.144], [10.084, 5.055, 5.532], [0.534, 0.724, 6.367], [9.561, 4.428, 10.112], [1.067, 7.062, 5.985], [3.176, 1.486, 13.483], [9.38, 3.413, 12.63], [8.748, 9.251, 8.117], [8.274, 3.358, 5.123], [9.363, 3.619, 7.562], [5.638, 2.512, 8.129], [1.584, 3.63, 13.942], [6.936, 1.328, 10.537], [6.062, 4.526, 12.419], [1.931, 3.084, 10.26], [4.597, 10.316, 5.564], [0.81, 0.624, 7.996], [6.348, 6.304, 8.87], [2.872, 3.02, 13.15], [6.038, 6.064, 11.892], [2.168, 0.381, 8.886], [7.698, 5.417, 8.865], [0.511, 2.483, 10.745], [1.772, 4.544, 9.472], [1.915, 10.167, 19.759], [5.52, 1.232, 18.055], [7.146, 0.858, 19.972], [1.936, 0.808, 23.444], [8.864, 4.826, 19.817], [2.003, 8.754, 18.28], [3.684, 7.207, 23.876], [3.684, 10.014, 23.816], [7.183, 10.016, 23.824], [7.186, 1.957, 23.875], [3.685, 4.764, 23.822], [3.817, 3.675, 20.222], [7.151, 3.631, 20.169], [3.463, 3.981, 16.566], [8.925, 4.811, 21.868], [0.379, 1.199, 13.493], [8.934, 7.532, 22.06], [8.934, 0.81, 23.446], [5.433, 10.059, 21.863], [5.842, 5.086, 14.98], [7.215, 8.802, 20.24], [5.316, 10.342, 19.614], [0.211, 0.83, 19.508], [1.935, 6.059, 23.449], [3.803, 6.077, 19.523], [3.377, 6.854, 16.535], [8.924, 10.06, 21.862], [5.517, 8.769, 18.314], [7.183, 4.767, 23.83], [5.434, 4.811, 21.867], [5.436, 0.809, 23.448], [1.204, 6.102, 18.791], [1.998, 4.546, 19.686], [0.326, 0.398, 16.749], [3.685, 1.955, 23.874], [0.186, 3.395, 22.348], [2.7, 5.376, 15.36], [9.161, 9.993, 16.323], [1.932, 4.806, 21.866], [7.22, 3.333, 16.608], [3.687, 8.644, 22.345], [1.936, 2.28, 22.057], [5.435, 7.532, 22.063], [1.932, 10.055, 21.861], [10.489, 2.136, 17.671], [0.16, 7.705, 18.41], [0.183, 10.014, 23.814], [0.186, 7.207, 23.874], [9.052, 3.461, 18.416], [2.342, 9.818, 14.618], [0.186, 8.644, 22.344], [0.175, 3.964, 20.321], [7.185, 3.4, 22.351], [3.763, 2.387, 17.676], [7.186, 7.208, 23.877], [3.686, 3.396, 22.348], [8.964, 6.564, 18.82], [3.777, 7.66, 18.236], [0.187, 1.955, 23.873], [8.934, 6.061, 23.452], [5.437, 2.282, 22.062], [8.635, 0.997, 17.895], [8.866, 10.321, 19.704], [5.436, 6.06, 23.452], [8.935, 2.284, 22.06], [0.184, 4.765, 23.819], [3.702, 8.944, 20.216], [7.162, 2.367, 18.401], [6.021, 6.278, 17.996], [1.935, 7.529, 22.059], [10.078, 2.835, 15.804], [7.184, 8.649, 22.348], [3.383, 1.203, 16.173], [7.529, 9.373, 13.111], [3.43, 0.86, 19.318], [8.625, 8.96, 18.168], [9.869, 9.436, 14.477], [0.791, 9.962, 13.652], [9.799, 6.498, 15.412], [3.982, 3.967, 13.852], [0.757, 5.524, 15.759], [10.15, 7.978, 16.484], [5.466, 3.827, 18.288], [6.481, 1.068, 12.042], [6.702, 4.996, 16.546], [8.46, 8.366, 10.542], [1.785, 2.971, 18.356], [4.993, 10.406, 14.463], [9.606, 6.954, 13.699], [10.422, 2.824, 14.061], [8.642, 8.166, 12.46], [5.411, 5.021, 19.729], [6.553, 0.645, 13.884], [6.986, 6.148, 20.198], [7.741, 0.386, 15.259], [2.6, 6.323, 13.583], [7.231, 7.549, 18.876]]}, "structure_after_r2SCAN": {"cell_angstrom": [10.5, 10.5, 29.0], "elements": "O Si O O O O O O O O O O O Si Si Si O O Si Si O O O O Si Si O Si Si O Si O Si O O O O Si O Si Si O O O Si O O O O O Si O O O O O O O Si O Si O Si O O Si Si Si Si O O O Hf O O Hf Hf O O O O O O O O O O O O Hf O O O Hf O Hf O O O O O O Hf O Hf O O Hf Hf Hf O O Hf O O O Hf Hf O O O O Hf O Hf Hf O Hf O Hf O Hf O O Hf Hf O O O Hf O O O Hf O O O O O Ti Ti O O O O O Ti O O O O Ti Nb Nb Ti O O O Ti", "tags": "0110011100010000110011011111000110010011100000101001011000011110001100111112112222211121222111121121222111221121222211221121212211222112221112121111111111111111111111111", "positions_angstrom": [[9.02, 7.674, 6.005], [1.284, 8.62, 10.98], [4.836, 6.996, 12.553], [6.569, 7.898, 8.614], [5.704, 0.952, 7.656], [2.543, 8.424, 12.003], [-0.077, 8.861, 20.102], [2.609, 1.853, 9.44], [7.184, 9.766, 6.067], [5.627, 4.313, 5.439], [6.888, 3.154, 7.323], [2.815, 3.35, 11.55], [9.786, 10.264, 5.964], [10.114, 6.482, 6.343], [3.222, 9.884, 6.285], [6.782, 3.162, 5.695], [6.08, 2.485, 14.176], [7.408, 6.704, 12.303], [4.653, 4.762, 6.704], [9.652, 3.538, 5.979], [5.712, 6.062, 10.309], [0.831, 7.196, 10.337], [3.261, 10.345, 7.837], [5.918, 2.378, 9.716], [9.504, 3.085, 11.018], [1.956, 6.173, 9.672], [1.772, 9.804, 10.009], [3.244, 6.963, 12.273], [9.175, 4.836, 8.601], [6.327, 1.685, 5.204], [5.993, 0.391, 6.132], [6.994, 10.387, 9.751], [3.414, 0.471, 14.681], [0.166, 2.249, 5.838], [3.303, 5.57, 6.28], [3.087, 6.198, 10.83], [5.41, 5.811, 7.67], [2.508, 6.942, 6.697], [0.076, 9.134, 11.959], [5.553, 3.939, 13.821], [7.642, 8.985, 9.269], [2.224, 7.022, 8.289], [3.272, 8.268, 6.204], [9.987, 6.098, 7.935], [8.67, 9.215, 6.495], [1.891, 0.118, 5.663], [8.403, 2.029, 10.504], [4.352, 3.371, 7.541], [8.16, 5.918, 16.091], [10.084, 5.055, 5.532], [0.534, 0.724, 6.367], [9.559, 4.427, 10.11], [1.067, 7.062, 5.985], [3.106, 1.494, 13.428], [9.313, 3.432, 12.6], [8.748, 9.251, 8.117], [8.274, 3.358, 5.123], [9.363, 3.619, 7.562], [5.638, 2.512, 8.129], [1.513, 3.627, 13.905], [6.925, 1.327, 10.517], [6.003, 4.527, 12.389], [1.908, 3.092, 10.236], [4.597, 10.316, 5.564], [0.81, 0.624, 7.996], [6.348, 6.304, 8.87], [2.809, 3.034, 13.116], [5.995, 6.074, 11.888], [2.168, 0.381, 8.886], [7.698, 5.417, 8.865], [0.497, 2.485, 10.753], [1.74, 4.544, 9.444], [1.752, 10.214, 19.7], [5.371, 1.245, 18.003], [6.992, 0.897, 19.921], [1.77, 0.867, 23.385], [8.708, 4.852, 19.761], [1.844, 8.794, 18.228], [3.519, 7.266, 23.817], [3.519, 10.073, 23.758], [7.018, 10.075, 23.765], [7.021, 2.016, 23.816], [3.52, 4.823, 23.763], [3.653, 3.731, 20.173], [6.994, 3.677, 20.115], [3.341, 4.008, 16.539], [8.76, 4.87, 21.809], [0.292, 1.22, 13.475], [8.768, 7.591, 22.002], [8.769, 0.869, 23.388], [5.268, 10.118, 21.804], [5.763, 5.131, 14.918], [7.058, 8.848, 20.182], [5.161, 10.375, 19.56], [0.052, 0.872, 19.477], [1.77, 6.118, 23.39], [3.668, 6.13, 19.457], [3.27, 6.871, 16.491], [8.758, 10.118, 21.804], [5.358, 8.788, 18.275], [7.017, 4.826, 23.771], [5.268, 4.87, 21.808], [5.271, 0.868, 23.389], [1.062, 6.137, 18.743], [1.832, 4.563, 19.617], [0.195, 0.414, 16.73], [3.519, 2.014, 23.815], [0.02, 3.454, 22.29], [2.618, 5.392, 15.306], [9.059, 9.999, 16.258], [1.767, 4.865, 21.807], [7.057, 3.368, 16.567], [3.521, 8.703, 22.287], [1.77, 2.339, 21.998], [5.27, 7.591, 22.004], [1.767, 10.114, 21.802], [10.332, 2.173, 17.61], [0.018, 7.731, 18.363], [0.017, 10.073, 23.755], [0.02, 7.266, 23.815], [8.895, 3.494, 18.368], [2.26, 9.832, 14.562], [0.02, 8.703, 22.286], [0.018, 3.995, 20.261], [7.02, 3.459, 22.292], [3.618, 2.401, 17.618], [7.021, 7.267, 23.818], [3.52, 3.454, 22.289], [8.825, 6.603, 18.809], [3.61, 7.711, 18.179], [0.021, 2.014, 23.814], [8.768, 6.12, 23.393], [5.272, 2.341, 22.004], [8.491, 1.023, 17.84], [8.714, 10.358, 19.641], [5.271, 6.119, 23.394], [8.77, 2.342, 22.002], [0.018, 4.824, 23.761], [3.539, 8.992, 20.167], [7.013, 2.391, 18.345], [5.909, 6.28, 17.943], [1.77, 7.588, 22.0], [9.963, 2.871, 15.768], [7.019, 8.708, 22.29], [3.266, 1.218, 16.113], [7.456, 9.374, 13.07], [3.277, 0.899, 19.276], [8.477, 8.983, 18.108], [9.79, 9.438, 14.425], [0.71, 9.98, 13.603], [9.739, 6.509, 15.354], [3.91, 3.973, 13.842], [0.684, 5.532, 15.733], [10.034, 7.993, 16.444], [5.304, 3.824, 18.26], [6.443, 1.084, 12.018], [6.619, 5.051, 16.482], [8.433, 8.351, 10.532], [1.636, 2.986, 18.297], [4.914, 10.413, 14.437], [9.608, 6.966, 13.644], [10.34, 2.853, 14.027], [8.584, 8.178, 12.434], [5.254, 5.055, 19.661], [6.474, 0.665, 13.843], [6.819, 6.198, 20.16], [7.683, 0.438, 15.195], [2.526, 6.31, 13.534], [7.091, 7.578, 18.827]]}, "run_times": ["melt and quench of 2 cells with the learned potential PET-MAD, 64 runs (169 atoms): 2,472 to 5,498 s each on 4 vCPUs (AMD EPYC, Intel Xeon).", "r²SCAN relaxation, 127 runs (169 atoms): 113 to 826 s each on 16 vCPUs (AMD EPYC, Intel Xeon).", "HSE06 single point, 4 runs (169 atoms): 507 to 950 s each on 16 vCPUs (AMD EPYC, Intel Xeon)."]}